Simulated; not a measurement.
{"formula": "MgV2O4", "space_group": "Cm", "property": "spontaneous polarisation and its reversal", "method": {"name": "r²SCAN+U (U = 1 eV on V), by the Berry phase along a path from a relaxed non-polar structure, at 0 K", "program": "The DFT code, with our own scripts for that structure, the path, the branch and the barrier", "known_error": "The error of these figures isn't known, since our tests against measurement counted no such run."}, "notes": ["Of five far references that were found, DFT was given only the one that a learned potential, PET-OMat, chose after relaxing each itself. No value here is the potential's.", "References were sought only in the cell of the crystal's magnetic order. An antipolar order that needs a larger cell wasn't tried, and could lie far lower, even below the crystal.", "The search can miss a real ferroelectric, as in our tests it did NaNO₂, which reverses by turning its groups.", "The remaining notes are on the crystal's structure and ground state.", "In our tests on oxides, the gap in r²SCAN with a U missed measured ones by 0.5 eV on average, and was about as often too wide as too narrow.", "r²SCAN+U can choose the wrong magnetic order, or give one to a crystal that really has none.", "With a U, an order of the d orbitals can distort a crystal far more than it really does."], "caution": "Some of these results are doubtful; see the notes after them.", "values": {"spontaneous_polarisation_μC_per_cm2": null, "switching_barrier_upper_bound_meV_per_atom": null, "polar_well_depth_upper_bound_meV_per_atom": null, "ideal_switching_field_upper_bound_MV_per_cm": null}, "structure": {"cell": {"a": 10.288, "b": 5.924, "c": 5.953, "beta": 124.63}, "sites": [["Mg", "2a", 0, 0, 0], ["Mg", "2a", 0.3761, 0, 0.1272], ["V", "2a", 0.0006, 0, 0.4926], ["V", "2a", 0.6218, 0, 0.8655], ["V", "4b", 0.2474, 0.2461, 0.4946], ["O", "2a", 0.243, 0, 0.2673], ["O", "2a", 0.2435, 0, 0.7252], ["O", "2a", 0.7518, 0, 0.2578], ["O", "2a", 0.7535, 0, 0.73], ["O", "4b", 0.0106, 0.2313, 0.2664], ["O", "4b", 0.4907, 0.2645, 0.7328]], "relaxed_in": "r²SCAN+U (U = 1 eV on V)", "starting_structure": "a calculated one from the Alexandria database"}, "ground_state": {"method": "r²SCAN+U", "program": "dft", "energy_above_hull_meV_per_atom": 38, "magnetic_order": "antiferromagnetic"}, "notes_on_the_results": {"notes": ["Those differ slightly, which adds to the error of any difference between the runs, and can by itself fail a check.", "This run failed a check, so its figures are only in these notes, as calculated, and aren't given as values. The route that was found is so long and so high that it says little of the crystal's own polarisation.", "The polarisation came out as 77.5 μC/cm², along [0.08 0 1]. The polarisation is the change from the reference, a non-polar structure halfway to the reversed crystal, on the one branch that the Berry phase follows over 10 points of a path from there to the crystal, which are interpolated and not relaxed. It is the charge that this route carries, and one that moves other atoms, or turns whole molecules, can give another size or the opposite sign.", "Relaxed with its symmetry held, the reference has space group P2/m, and came out 73.0 meV per atom above the crystal.", "With its own axes and origin, it has a = 5.023 Å, b = 2.949 Å, c = 5.191 Å and beta = 108.4°, with Mg at 1a (0, 0, 0), V at 1f (0, 0.5, 0.5), V at 1g (0.5, 0, 0.5), O at 2m (0.2291, 0, 0.7138) and O at 2n (0.2468, 0.5, 0.2592).", "From the reference to the crystal, the crystal's sites move along the polarisation by Mg1 +0.01, Mg2 +1.36, V1 −0.03, V2 +1.59, V3 −0.01, O1 −0.03, O2 +0.07, O3 −0.12, O4 +0.06, O5 +0.03 and O6 −0.02 Å, measured from the mean of the O atoms. The largest shift in any direction is 1.82 Å, of Mg.", "Barrier to reversal: at most 228 meV per atom, at 49% of the way from the crystal to the reference. The points between the two are interpolated and not relaxed, so the hump may be far smaller or absent on a better path, and another route could be easier. Without the hump, the barrier would be the reference's own height.", "Ideal switching field: at most 129 MV/cm, from the path's steepest slope of the energy against the polarisation, with the whole crystal turning over at once. Real crystals switch at far lower fields, by moving the walls between domains, if they don't break down first.", "The path has a gap at every point that was calculated, and the reference's is 0.68 eV.", "The search found only far references, which take a large shear, or a shift of over 1.2 Å for some atom or 0.56 Å as a root mean square. A real crystal may well not switch by so long a route.", "With a U this crystal's electrons have several states, which weren't searched again in the reference. That could therefore lie lower, so its energy, the well's depth and the field aren't given as values. Where a reference slides back into the crystal, it is relaxed again from a symmetric filling of the orbitals, which can leave it tens of meV per atom too high.", "The remaining notes are on the crystal's structure and ground state.", "The crystal's structure is within 0.1 Å of space group R3m.", "The crystal's relaxation began in space group R3m with 14 atoms in the primitive cell, and didn't keep that symmetry.", "The crystal lies 38 meV per atom above another structure of this formula, one from the Materials Project in space group I4_1/a."]}, "run_times": {"this_property": ["The learned potential PET-OMat, screening of polarisation-switching paths (28 atoms, 5 paths): 65 s on 4 vCPUs (AMD EPYC).", "r²SCAN+U relaxation, 2 runs (28 atoms, spin-polarised): 17 s (64 k-points, 2 steps) and 22 s (32 k-points, 6 steps) on 16 vCPUs (AMD EPYC).", "r²SCAN+U single point (28 atoms, 147 k-points, spin-polarised): 27 s on 16 vCPUs (AMD EPYC).", "r²SCAN+U single point with band energies, 2 runs (28 atoms, 147 k-points, spin-polarised): 38 s (bands at 37 k-points) and 66 s (bands at 151 k-points) on 16 vCPUs (AMD EPYC).", "r²SCAN+U single point with Berry-phase polarisation, 8 runs (28 atoms, 5×5×5 k-mesh, spin-polarised): 2.6 to 4.6 min each on 16 vCPUs (AMD EPYC), summing to 29 min.", "r²SCAN+U single point with Berry-phase polarisation, 2 runs (28 atoms, 5×5×5 k-mesh, spin-polarised): 38 to 46 s each on 16 vCPUs (AMD EPYC).", "Together these used 8.9 vCPU-hours."]}}